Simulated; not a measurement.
{"formula": "Sc3Ni6Ga2", "space_group": "Im-3m", "property": "Bader charges", "method": {"name": "r²SCAN, with Bader's analysis of the density", "program": "our DFT code", "known_error": "In our tests on over 100 crystals, our DFT code's and VASP's mean charges of an element differed by 0.01 e in the median, and by about 0.3 e at most, in perchlorates, where our DFT code's match a calculation with all the electrons."}, "notes": ["A Bader charge is not an oxidation state: in a salt it's usually smaller, and in an alloy it also counts how the atoms share the space.", "Our own script averages the atoms' charges, and gives any maximum of the density on a bond between two like atoms of a non-metal or metalloid to those atoms.", "Electrons between the atoms, as in an electride, count as an atom's unless the density has a maximum there."], "values": {"mean_charges_e": {"Sc": 1.39, "Ni": -0.57, "Ga": -0.37}, "mean_basin_volumes_Å3": {"Sc": 12.9, "Ni": 13.6, "Ga": 17.6}}, "structure": {"cell": {"a": 8.538}, "sites": [["Sc", "12e", 0.2894, 0, 0], ["Ni", "24h", 0, 0.3418, 0.3418], ["Ga", "8c", 0.25, 0.25, 0.25]], "relaxed_in": "r²SCAN", "starting_structure": "a calculated one from the Alexandria database"}, "ground_state": {"method": "r²SCAN", "program": "our DFT code", "energy_above_hull_meV_per_atom": 0, "magnetic_order": "none"}, "run_times": {"this_property": ["Our DFT code, r²SCAN single point with Bader charges (22 atoms, 7×7×7 k-mesh): 60 s on 4 vCPUs (Intel Xeon)."]}}